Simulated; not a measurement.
{"formula": "AgAsTeO6", "space_group": "P-31c", "property": "orbital make-up of the electronic states", "method": {"name": "r²SCAN, with Löwdin's projections of the states", "program": "our DFT code", "known_error": "In our tests on 61 crystals, our DFT code and VASP agreed within 0.05 eV on a centre and 1 point on a share nine times in ten, but another choice of orbitals often changes a share by 10 to 60% of itself, and typically moves a centre by 0.1 eV, or by 0.3 for an early metal's d and 0.7 for a metal's p."}, "notes": ["Our DFT code projects the states on free atoms' orbitals, made orthogonal by Löwdin's method, and our own script averages over energy, so counts and shares are approximate.", "A shell's centre is the mean energy of the middle 80% of its filled states, over all its element's atoms, and its marks are the means around their 10% and 90% points. Its count includes its share of the bonds, so a formally empty shell has one too.", "What a shell has below the lowest energy that is counted, as in the 2s bands of N, O and F, is left out, so its count can be short.", "Energies are from the valence-band top, and states are counted down to −12 eV, or −17 for As 4s and Te 5s. A shell may have gaps between its marks, so its centre is a mean and needn't be a level. Weight in a distant band can pull a mark far out, and the centre too.", "The shares of the highest filled and the lowest empty state are means over any states that are degenerate with them. Those within 0.3 eV can differ, since a flatter band nearby can outweigh that state.", "These states are calculated without spin–orbit coupling, which would split Te 5p.", "The remaining notes are on the crystal's structure and ground state.", "r²SCAN puts Cu's and Ag's filled d levels too high, so such a compound's gap is typically 0.8 to 1.5 eV too narrow, and can close."], "caution": "Some of these results are doubtful; see the notes after them.", "values": {"filled_shells": {"Ag 4d": {"electrons_per_atom": 9.9, "centre_eV": -1.03, "lower_mark_eV": -2.7, "upper_mark_eV": -0.2}, "As 4s": {"electrons_per_atom": 0.7, "centre_eV": -11.14, "lower_mark_eV": -13.0, "upper_mark_eV": -9.0}, "As 4p": {"electrons_per_atom": 1.2, "centre_eV": -6.93, "lower_mark_eV": -8.3, "upper_mark_eV": -5.0}, "Te 5s": {"electrons_per_atom": 0.8, "centre_eV": -11.35, "lower_mark_eV": -13.1, "upper_mark_eV": -8.8}, "Te 5p": {"electrons_per_atom": 1.3, "centre_eV": -6.92, "lower_mark_eV": -8.3, "upper_mark_eV": -4.6}, "O 2p": {"electrons_per_atom": 4.9, "centre_eV": -4.15, "lower_mark_eV": -7.6, "upper_mark_eV": -2.2}}, "shares_within_0.3_eV_of_the_valence_band_top_percent": {"Ag 4d": 73, "O 2p": 24, "the rest": 3}, "shares_within_0.3_eV_of_the_conduction_band_bottom_percent": {"O 2p": 27, "Te 5s": 19, "As 4s": 12, "the rest": 42}, "shares_of_the_highest_filled_state_percent": {"Ag 4d": 70, "O 2p": 28, "the rest": 2}, "shares_of_the_lowest_empty_state_percent": {"O 2p": 23, "Te 5s": 18, "As 4s": 12, "the rest": 47}}, "structure": {"cell": {"a": 5.023, "c": 10.606}, "sites": [["Ag", "2b", 0, 0, 0], ["As", "2c", "1/3", "2/3", 0.25], ["Te", "2d", "2/3", "1/3", 0.25], ["O", "12i", 0.0135, 0.3848, 0.1504]], "relaxed_in": "r²SCAN", "starting_structure": "a calculated one from the Alexandria database"}, "ground_state": {"method": "r²SCAN", "program": "our DFT code", "energy_above_hull_meV_per_atom": 0, "magnetic_order": "none"}, "notes_on_the_results": {"notes": ["The rest of the states lies in shells that aren't named, such as most elements' outer s, or in no orbital, as between the atoms. At the conduction-band bottom it is so large that the named shells are a poor description. Most metals' empty p shells aren't projected on, so their neighbours' counts and shares take in part of that weight."]}, "run_times": {"this_property": ["Our DFT code, r²SCAN single point with density of states (18 atoms, 147 k-points, 1,014-point k-mesh for the density of states): 15 s on 16 vCPUs (AMD EPYC)."]}}